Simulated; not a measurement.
{"fragment": "CH3CCH", "formula": "C3H4", "face": "ε-TaN(10-11)", "about": "Part of a network of reactions for the thermal atomic layer deposition of TaN on itself. The slab was cut from the crystal at rev-vdW-DF2's lattice (a = 5.210, c = 2.913 Å), and is 9.2 Å thick, with its lowest 58% of atoms held and N outermost. In rev-vdW-DF2 it had the lowest surface energy of 12 endings with the film's own formula, of 4 low-index faces that aren't polar, each in its smallest cell. In rev-vdW-DF2's tests of this slab with Cl, CO and an adatom, a finer k-mesh than the energies' moved an energy of adsorption by up to 0.02 eV (0.7%), a wider cell (where the site was the same) by 0.006 eV (0.3%), and more held layers by 0.03 eV (1.1%), where the percentages are of those energies' mean size. Vibrations are taken on a rigid slab, so by the reduced mass the stretch of a bond to one of its N, other than H's, can be a quarter or more too low. The film is taken to be this form of the crystal, though it may grow in another, or be amorphous.", "method": "Plane-wave PAW DFT. rev-vdW-DF2 made the structures and vibrations, from starts that learned potentials proposed, and r²SCAN+rVV10, optB88-vdW and RPBE are single points on those structures. optB88-vdW is close kin to rev-vdW-DF2, so their agreement shows little, and RPBE has no dispersion, so it binds large fragments too weakly. A star marks what is adsorbed. Each fragment is alone in its cell on a clean face, where a film that grows is crowded and rough. Energies are electronic, with no zero-point energy unless they say so. The slab is Ta48N48, with its lowest 56 atoms held, in a cell of 1.12 nm² by 25 Å, with a dipole correction. Its k-mesh is 2×2 shifted for structures and 3×3 shifted for energies, which are extrapolated from a Gaussian smearing of 0.2 eV. Each energy had a search for lower electronic states. rev-vdW-DF2's also tested for a magnet, and the other methods have spin only where it found one. Free molecules and solids were relaxed in rev-vdW-DF2 too, in cells and meshes of their own, and each method has one cutoff for them and the slab. Atoms count as bonded within 1.22 times the sum of their covalent radii plus 0.1 Å, and hollows of different stacking aren't told apart. Wavenumbers are with the slab held still, so by the reduced mass the stretch of a bond to one of its atoms is too low, by up to about half where that atom is much the lighter.", "search": "The learned potential PET-MAD relaxed 112 starts, which were made by docking it at random sites. It then tried 64 changes to the lowest. Another learned potential relaxed 144 more starts. DFT relaxed 5 of the proposed structures.", "known_errors": ["Against 9 binding energies of H, O and small molecules on Ru, Rh and Ir, derived from measurements, the mean absolute error was 0.33 eV (29% of the mean size) in rev-vdW-DF2, 0.49 (43%) in r²SCAN+rVV10, 0.33 (29%) in optB88-vdW and 0.29 (25%) in RPBE. In rev-vdW-DF2, all of them were too strong. RPBE's error is mostly that of NH₃ and two alkanes, which it binds too weakly or not at all. In rev-vdW-DF2, 7 differences between them of over 0.2 eV (0.61 on average) were 25% off, and 100% had the right sign. So rev-vdW-DF2 missed our pass mark (0.2 eV and 25%, with differences under 50% off and 85% right in sign). Trends between faces are barely tested. No measured case had a halogen, a precursor or a large ligand, or was on Mo or a compound.", "A random 75 early fragments were searched again, about three times as hard and from another seed. In rev-vdW-DF2 that found a state over 0.1 eV lower (3% of a mean formation energy) in 6 of them, by at most 0.8 eV. The larger ones among them had had about 50 to 65 starts on PET-MAD, where later ones have 112."], "first_starts_that_became_something_else_on_PET-MAD": {"CH3CC* + H*": 1}, "adsorption_energy_eV": {"reaction": "CH3CCH(g) → CH3CCH*", "rev-vdW-DF2": -3.53, "r²SCAN+rVV10": -3.88, "optB88-vdW": -3.49, "RPBE": -2.45, "range": "1.43 eV, 43% of their mean size (0.39 eV without RPBE)", "signs": "agree"}, "formation_energy_eV": {"reaction": "3 CH4(g) → CH3CCH* + 4 H2(g)", "rev-vdW-DF2": 1.31, "r²SCAN+rVV10": 1.43, "optB88-vdW": 1.28, "RPBE": 2.52, "range": "1.24 eV, 76% of their mean size (0.15 eV without RPBE)", "signs": "agree"}, "desorption": {"about": "Whole, by detailed balance with an ideal gas, assuming that every collision sticks with no barrier, on 15 sites a nm². It may react sooner. The adsorbate's atoms vibrate harmonically on a rigid slab, with imaginary modes and those under 50 cm⁻¹ raised to that, which understates the entropy of what is loosely bound.", "°C": [200, 300, 400], "rev-vdW-DF2_zero_point_change_on_adsorbing_eV": 0.03, "free_energy_of_adsorption_at_10_Pa_eV": {"rev-vdW-DF2": [-2.2, -1.92, -1.65], "r²SCAN+rVV10": [-2.55, -2.27, -2.0], "optB88-vdW": [-2.16, -1.89, -1.61], "RPBE": [-1.12, -0.85, -0.57]}, "log10_rate_constant_per_s": {"rev-vdW-DF2": [-19.3, -12.8, -8.3], "r²SCAN+rVV10": [-23.0, -15.9, -10.9], "optB88-vdW": [-18.9, -12.5, -8.0], "RPBE": [-7.9, -3.4, -0.3], "range": [15.1, 12.5, 10.6], "range_without_RPBE": [4.1, 3.4, 2.9]}}, "in_rev-vdW-DF2": {"bonded": "C to 2 Ta (×2); H to 1 Ta", "bonds_to_the_slab_Å": {"C1–Ta(s)": [2.14, 2.27], "C3–Ta(s)": [2.21, 2.54], "H7–Ta(s)": [2.2]}, "own_bonds_Å": {"C1–H2": 1.1, "C1–C3": 1.44, "C3–C4": 1.52, "C4–H5": 1.1, "C4–H6": 1.1, "C4–H7": 1.14}, "bader_charge_e": -1.27, "bader_charges_e": {"C1": -0.7, "H2": 0.03, "C3": -0.58, "C4": -0.02, "H5": 0.04, "H6": 0.05, "H7": -0.1}, "work_function_eV": {"clean": 4.28, "with_it": 4.07}, "d_band_centre_of_the_bonded_atoms_when_clean_eV": 0.9, "largest_move_of_a_slab_atom_Å": 0.11, "wavenumbers_cm-1": "119 184 263 271 379 391 469 637 705 872 959 1003 1131 1150 1334 1360 1466 2508 2936 2980 3002", "poses_and_their_eV_above_it_on_the_structures_mesh": [["C to 2 Ta (×2); H to 1 Ta", 0.0], ["C to 3 Ta; C to 2 Ta", 0.06], ["C to 2 Ta; C to 3 Ta", 0.17]], "structure_Å": "C1 0.00 0.00 0.73; H2 0.74 -0.05 1.54; C3 -1.03 -1.01 0.65; C4 -1.10 -2.02 1.77; H5 -0.19 -2.05 2.39; H6 -1.98 -1.83 2.42; H7 -1.34 -3.10 1.47; Ta(s) 0.74 -0.97 -1.19; Ta(s) -0.56 1.67 -0.49; Ta(s) -2.68 -0.99 -0.82; Ta(s) -0.51 -3.53 -0.52"}, "run_times": ["a search for a fragment's poses with the learned potential PET-MAD (103 atoms): 545 s on 16 vCPUs (AMD EPYC).", "relaxations with a learned potential, and not DFT (103 atoms): 10 s on one shared H100.", "rev-vdW-DF2 relaxation of a slab, 6 runs (96 to 103 atoms): 72 to 690 s each on 16 vCPUs (AMD EPYC, Intel Xeon).", "rev-vdW-DF2 single point on a slab, with a search for lower electronic states, 4 runs (96 to 103 atoms): 51 to 1,028 s each on 16 vCPUs (AMD EPYC, Intel Xeon).", "r²SCAN+rVV10 single point on a slab, with a search for lower electronic states, 2 runs (96 to 103 atoms): 435 to 514 s each on 16 vCPUs (Intel Xeon).", "optB88-vdW single point on a slab, with a search for lower electronic states, 2 runs (96 to 103 atoms): 78 to 92 s each on 16 vCPUs (AMD EPYC).", "RPBE single point on a slab, with a search for lower electronic states, 2 runs (96 to 103 atoms): 147 to 153 s each on 16 vCPUs (Intel Xeon).", "rev-vdW-DF2 force constants of an adsorbate by finite differences in the DFT code, 2 runs (103 atoms): 1,478 to 2,123 s each on 16 vCPUs (Intel Xeon)."]}